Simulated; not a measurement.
{"formula": "Mg2Ir5BeB2", "space_group": "P4/mbm", "property": "orbital make-up of the electronic states", "method": {"name": "r²SCAN, with Löwdin's projections of the states", "program": "our DFT code", "known_error": "In our tests on 61 crystals, our DFT code and VASP agreed within 0.05 eV on a centre and 1 point on a share nine times in ten, but another choice of orbitals often changes a share by 10 to 60% of itself, and typically moves a centre by 0.1 eV, or by 0.3 for an early metal's d and 0.7 for a metal's p."}, "notes": ["Our DFT code projects the states on free atoms' orbitals, made orthogonal by Löwdin's method, and our own script averages over energy, so counts and shares are approximate.", "A shell's centre is the mean energy of the middle 80% of its filled states, over all its element's atoms, and its marks are the means around their 10% and 90% points. Its count includes its share of the bonds, so a formally empty shell has one too.", "Energies are from the Fermi level, and states are counted down to −12 eV, or −17 for B 2p. A shell may have gaps between its marks, so its centre is a mean and needn't be a level. Weight in a distant band can pull a mark far out, and the centre too.", "Densities of states are of both spins, and are converged to about 5%, except beside narrow peaks and in dips. Those at the Fermi level are averaged over about 0.1 eV, so beside a steep edge they take in its tail.", "The rest of the states lies in shells that aren't named, such as most elements' outer s, or in no orbital, as between the atoms. Most metals' empty p shells aren't projected on, so their neighbours' counts and shares take in part of that weight.", "These states are calculated without spin–orbit coupling, which would split Ir 5d."], "structure": {"cell": {"a": 9.21, "c": 2.879}, "sites": [["Mg", "4g", 0.1758, 0.6758, 0], ["Ir", "2c", 0, 0.5, 0.5], ["Ir", "8j", 0.0699, 0.2064, 0.5], ["Be", "2a", 0, 0, 0], ["B", "4g", 0.37, 0.87, 0]], "relaxed_in": "r²SCAN", "starting_structure": "a calculated one from the Materials Project"}, "values": {"filled_shells": {"Ir 5d": {"electrons_per_atom": 8.1, "centre_eV": -3.07, "lower_mark_eV": -6.1, "upper_mark_eV": -0.7}, "B 2p": {"electrons_per_atom": 2.6, "centre_eV": -5.26, "lower_mark_eV": -7.8, "upper_mark_eV": -1.8}}, "states_at_the_fermi_level_per_eV_per_atom": 0.35, "mean_states_per_eV_per_atom_in_ranges_from_the_fermi_level": {"−1.5 to 0 eV": 0.79, "−0.3 to 0 eV": 0.52, "0 to 0.3 eV": 0.26, "0 to 1.5 eV": 0.18}, "shares_at_the_fermi_level_percent": {"Ir 5d": 70, "B 2p": 9, "the rest": 21}, "states_at_the_fermi_level_per_eV_per_atom_of_its_element": {"Ir 5d": 0.49, "B 2p": 0.16}}, "ground_state": {"method": "r²SCAN", "program": "our DFT code", "energy_above_hull_meV_per_atom": 0, "magnetic_order": "none"}, "notes_on_the_results": {"notes": ["Within 1.5 eV of the Fermi level the density of states, per eV and atom and averaged over about 0.1 eV, is highest (1.20) at −1.45 eV. Within 1.5 eV of the Fermi level it is lowest (0.12) at +1.00 eV."]}, "run_times": {"this_property": ["Our DFT code, r²SCAN single point with density of states (20 atoms, 192 k-points, 1,127-point k-mesh for the density of states): 34 s on 16 vCPUs (AMD EPYC)."]}}